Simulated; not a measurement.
{"formula": "Zn2GeSiAs4", "space_group": "I-4", "property": "band gap under pressure", "method": {"name": "r²SCAN, from cells of slightly less and more volume with the shape and atoms relaxed, at 0 K", "program": "dft", "known_error": "In our tests of r²SCAN on nine mostly stiff crystals without moments, the gap's dE/d ln V was on average 1.0 eV from the measured one and its dE/dP 7 meV per GPa, though a soft crystal's error per GPa can be many times that."}, "structure": {"cell": {"a": 5.64, "c": 11.06}, "sites": [["Zn", "2a", 0, 0, 0], ["Zn", "2c", 0, 0.5, 0.25], ["Ge", "2b", 0, 0, 0.5], ["Si", "2d", 0, 0.5, 0.75], ["As", "8g", 0.2431, 0.256, 0.6276]], "relaxed_in": "r²SCAN", "starting_structure": "a calculated one from the Open Quantum Materials Database"}, "values": {"gap_slope_with_pressure_meV_per_GPa": 36.1, "gap_slope_with_log_volume_eV": -2.64, "least_direct_gap_slope_with_log_volume_eV": -6.69, "hydrostatic_bulk_modulus_GPa": 73.3}, "ground_state": {"method": "r²SCAN", "program": "dft", "energy_above_hull_meV_per_atom": 0, "band_gap_eV": 0.99, "magnetic_order": "none"}, "notes_on_the_results": {"notes": ["With 2% less and more volume (steps of 0.02 in ln V), and the shape and atoms relaxed, the pressure changes by +1.53 and −1.40 GPa, which is a bulk modulus of 73.3 GPa. Each 1% of volume changes a by 0.34% and c by 0.33%.", "The r²SCAN gap changes by +53 meV when squeezed and by −52 meV when stretched, so dE/d ln V is −2.64 eV and dE/dP is 36.1 meV per GPa.", "The least direct gap changes by +133 meV when squeezed and by −134 meV when stretched, so its dE/d ln V is −6.69 eV and its dE/dP is 91.2 meV per GPa.", "The remaining notes are on the crystal's structure and ground state.", "At its size, the gap in r²SCAN is typically 20 to 40% too narrow, by our tests, and can be under half the real one."]}, "run_times": {"this_property": ["r²SCAN relaxation in a fixed cell, 5 runs (8 atoms, 245 k-points): from 8 s (1 step) to 26 s (2 steps) on 16 vCPUs, summing to 73 s.", "r²SCAN single point with band energies, 3 runs (8 atoms, bands at 44 k-points): from 9 s (4×4×4 k-mesh) to 12 s (128 k-points) on 4 vCPUs (AMD EPYC), summing to 31 s.", "Together these used 22 vCPU-minutes."]}}